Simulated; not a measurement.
{"formula": "Au2P3", "space_group": "C2/m", "property": "electric field gradients and quadrupole couplings", "method": {"name": "r²SCAN", "program": "dft", "known_error": "These runs use's own PAW data, which differ from the ground state's."}, "notes": ["The gradients are for atoms at rest. Vzz is the tensor's principal value of largest size. A coupling is the size of eQVzz/h, for the isotope's tabulated quadrupole moment Q (Stone, IAEA, INDC(NDS)-0833, 2021). A site's number counts its element's sites in the structure's order.", "Spin–orbit coupling is left out, which can move the gradients at and beside Au. In our tests it moved some heavy elements' by next to nothing, and Bi's in Bi₂Se₃ by over half."], "caution": "Some of these results are doubtful; see the notes after them.", "structure": {"cell": {"a": 5.892, "b": 14.452, "c": 4.735, "beta": 107.67}, "sites": [["Au", "4e", 0.25, 0.25, 0], ["Au", "4h", 0, 0.1098, 0.5], ["P", "4i", 0.3181, 0, 0.0327], ["P", "8j", 0.1713, 0.378, 0.6789]], "relaxed_in": "r²SCAN", "starting_structure": "a measured one from the Crystallography Open Database"}, "values": {"sites": {"Au1": {"Vzz_1e21_V_per_m2": -46.3, "asymmetry": 0.39, "Vzz_axis": "towards a neighbouring P", "isotope": "197Au", "quadrupole_coupling_size_MHz": 612, "highest_NQR_line_MHz": 314}, "Au2": {"Vzz_1e21_V_per_m2": -50.8, "asymmetry": 0.09, "Vzz_axis": "towards a neighbouring P", "isotope": "197Au", "quadrupole_coupling_size_MHz": 671, "highest_NQR_line_MHz": 336}, "P1": {"Vzz_1e21_V_per_m2": -7.12, "asymmetry": 0.06}, "P2": {"Vzz_1e21_V_per_m2": -7.81, "asymmetry": 0.73}}}, "ground_state": {"method": "r²SCAN", "program": "dft", "energy_above_hull_meV_per_atom": 0, "magnetic_order": "none"}, "notes_on_the_results": {"notes": ["By Löwdin's projections in the DFT code, Au1's d orbitals hold 9.67 electrons, and dxy + dx²−y² − (dxz + dyz)/2 − dz² is +0.21, with z along the axis of Vzz; Au2's d orbitals hold 9.66 electrons, and dxy + dx²−y² − (dxz + dyz)/2 − dz² is +0.21, with z along the axis of Vzz. These counts move charge from anions to cations, so they compare only between sites with like neighbours, and to about 0.03 electron. A positive imbalance makes Vzz more positive, but uneven p orbitals, which aren't counted, often outweigh it.", "The gradient at Au1 and Au2 is less sure than the known error says. Those of linear gold(I) were 11 to 38% too small, and those of square-planar gold(III) up to 1.9 mm/s off, most of all where the measured one is near zero.", "At P1 and P2, a coarser mesh of k-points may change the gradient by up to a quarter, or by 0.04 × 10²¹ V/m² where it is small.", "The remaining notes are on the crystal's structure and ground state.", "The ground state's bands, in r²SCAN, touch or overlap only slightly, and that functional can close a real gap."]}, "run_times": {"this_property": ["r²SCAN single point with electric field gradients (10 atoms, 2,080 k-points): 39 s on 16 vCPUs (Intel Xeon).", "r²SCAN single point with electric field gradients on a coarser k-mesh as a check (10 atoms, 1,050 k-points): 71 s on 4 vCPUs (Intel Xeon).", "r²SCAN single point (10 atoms, 525 k-points): 10 s on 16 vCPUs (AMD EPYC).", "Together these used 18 vCPU-minutes."]}}